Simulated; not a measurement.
{"compound": "BiRh(O2CCF3)4", "formula": "C8BiF12O8Rh", "g_per_mol": 763.9, "ligands_with_charges_guessed_from_their_bond_lengths": {"O2CCF3": "FC(F)(F)C(=O)[O-], bound by 2 O to 2 metal atoms"}, "crystal": "The start is a measured structure (at 173 K, Alexander S. Filatov et al., 2012, doi:10.1021/ic202089p; COD 4327871). As it's used here, it's in Pna2_1 and is made of molecules, with 4 C8BiF12O8Rh in a primitive cell.", "method": "Plane-wave PAW DFT in VASP 6.6.1, at 520 eV, without spin–orbit coupling. rev-vdW-DF2 relaxed the crystal, with its cell and in its starting symmetry unless a mode at Γ proved clearly unstable, and the free molecule. r²SCAN-D4, r²SCAN+rVV10 and, in all but the dearest crystals, PBE0-D4 are single points on those structures. The compound is taken to stay this crystal and to evaporate whole: melting, other crystal forms, the loss of a ligand and decomposition weren't calculated, so a value doesn't show that it can be sublimed. Each molecule is in a cube that keeps it over 9 Å from its images, with a dipole correction. The crystal's k-mesh is 2×2×2 for its energies, in a primitive cell of 9.9×12.3×13.0 Å, and repeats over at least 10.5 Å for its relaxation. PBE0's exact exchange is cut off at 7 Å in both phases. No larger or smaller molecule was tried in the vapour. Its vibrations weren't calculated, so it has no vapour pressure, and the crystal's stability is untested.", "known_errors": ["In a check against measurements, rev-vdW-DF2 met our marks for enthalpies and temperatures, but missed our mark for changes between like compounds. They're mostly halides, carbonyls, cyclopentadienyls and β-diketonates, with no amide or alkoxide. Some vibrations, single points and gases' shapes were redone after its first scores.", "On 69 measured crystals the enthalpy's mean error was 13% in rev-vdW-DF2, 13% in r²SCAN-D4, 19% in r²SCAN+rVV10 and 11% in PBE0-D4, with biases of +8%, +3%, +17% and +3%. Part of that is the measurements', as two of one compound differ by 13% on average, in the 39 that have several. In rev-vdW-DF2 the change between 92 like pairs was off by 14 kJ/mol (81% of its mean size), with the right sign in 40 of the 53 changes of 10 kJ/mol or more.", "On 29, the kelvins at which a measured pressure is reached were off by 8%, 12%, 8% and 12%, in that order of methods, and the pressures by a mean 1.0, 1.6, 1.0 and 1.7 powers of ten. For the 16 metal-organics, hypothetical packings included, log10 of the calculated pressure over the measured one averaged +1.2, +1.9, +0.1 and +2.4, and 9 M(acac)3's entropies of sublimation were 12 to 20% too high, which r²SCAN+rVV10's high enthalpies offset.", "Hypothetical packings were off by 24% in 25 enthalpies and 15% in 6 temperatures, in rev-vdW-DF2. The worst temperature, ZrBr4's, was off by -44%.", "A second DFT program, our DFT code, repeated 44 early crystals' static energies on the same structures. It differed by a mean 1.5% in r²SCAN+rVV10, but was always lower in rev-vdW-DF2: by 4 to 7% for compounds with carbon, and by up to 18% for halides.", "In small crystals, 680 eV (six tested) or finer grids (five) moved the static energies by 0.6% at most. Another 3 Å on the least vacuum and the mesh's least repeat (eleven) moved them by up to 0.3%, or 2% in SbI3. A larger cell for the vibrations moved six crystals' entropies by up to 1.6%, and their lowest optical modes by up to 7%, but in 39 whose first cell had forces of over 0.04 eV/Å it moved the entropy by up to 6%, and in 17 of those a low mode by 10 to 58%. ", "For a random 30 early molecules of over 35 atoms, a longer search of the gas's shapes, from another seed, gained at most 0.6 kJ/mol (0.3% of the static energy). "], "spin": {"net_unpaired_electrons": "0", "about": "No other spin of the crystal's own molecule was calculated."}, "sublimation": [{"change": "BiRh(O2CCF3)4, crystal → BiRh(O2CCF3)4, gas", "static_energy_kJ_per_mol": {"rev-vdW-DF2": 136.7, "r²SCAN-D4": 151.7, "r²SCAN+rVV10": 178.5, "PBE0-D4": 137.0, "range": "41.8 kJ/mol, 28% of their mean size"}, "enthalpy_at_298_K_kJ_per_mol_guessed_as_2RT_less": {"rev-vdW-DF2": 131.8, "r²SCAN-D4": 146.7, "r²SCAN+rVV10": 173.5, "PBE0-D4": 132.1, "range": "41.7 kJ/mol, 29% of their mean size"}}], "parts_of_the_first_static_energy_kJ_per_mol": {"parting_the_rigid_molecules_in_rev-vdW-DF2": 149.0, "their_relaxing_in_the_gas_in_rev-vdW-DF2": -12.3, "the_D4_term_of_r²SCAN-D4": 78.6, "the_D4_term_of_PBE0-D4": 138.7}, "in_rev-vdW-DF2": {"mean_bonds_Å": {"measured": {"Rh–O": 2.025, "Bi–O": 2.412, "Bi to Rh (bridged, and perhaps no bond)": 2.557}, "relaxed_crystal": {"Rh–O": 2.032, "Bi–O": 2.428, "Bi to Rh (bridged, and perhaps no bond)": 2.584}, "gas": {"Rh–O": 2.02, "Bi–O": 2.396, "Bi to Rh (bridged, and perhaps no bond)": 2.562}}, "crystal": {"density_g_per_cm3": 3.209, "short_contacts_between_molecules_Å": {"F···C": 2.85, "F···F": 2.66, "F···O": 2.77, "Rh···O": 2.61}, "space_group": "Pna2_1", "hall_symbol": "P 2c -2n", "cell_Å_and_degrees": [9.88, 12.345, 12.965, 90.0, 90.0, 90.0], "fractional_sites": "Bi 0.1530 0.6180 0.7360; Rh 0.4023 0.6380 0.6787; F 0.3677 0.2917 0.8934; F 0.3197 0.2306 0.7380; F 0.5248 0.2857 0.7737; F 0.0969 0.5327 0.3615; F 0.2391 0.4004 0.3958; F 0.3147 0.5539 0.3349; F 0.3411 0.9499 0.4823; F 0.1478 0.9935 0.5547; F 0.3388 0.0207 0.6381; F 0.5096 0.8340 0.9820; F 0.3565 0.7468 0.0716; F 0.5480 0.6664 0.0316; O 0.4409 0.4842 0.7260; O 0.3562 0.5840 0.5350; O 0.3803 0.7927 0.6291; O 0.4668 0.6962 0.8176; O 0.2229 0.4390 0.7659; O 0.1328 0.5484 0.5658; O 0.1511 0.8008 0.6466; O 0.2678 0.6595 0.8988; C 0.3483 0.4209 0.7572; C 0.2379 0.5523 0.5110; C 0.2648 0.8380 0.6206; C 0.3874 0.6928 0.8955; C 0.3929 0.3053 0.7902; C 0.2225 0.5107 0.3986; C 0.2726 0.9528 0.5726; C 0.4506 0.7360 0.9974"}, "gas": {"BiRh(O2CCF3)4": {"search": "The learned potential OrbMol-v2 relaxed 16 shaken starts, with any groups turned, and no other isomer tried. DFT relaxed the shape that it has in the crystal's start, and the potential's lowest. The second ended lower, by 1.4 kJ/mol.", "ligand_atoms_at_bonding_distance": "Rh has 4 O; Bi has 4 O", "dipole_D": 1.92, "structure_Å": "Bi 0.992 -0.944 -0.213; Rh -0.836 0.802 0.205; F -2.621 -3.299 2.524; F -1.216 -2.600 4.069; F -3.019 -1.435 3.617; F 3.331 2.667 2.509; F 2.423 1.412 4.074; F 1.424 3.255 3.422; F 2.661 3.069 -2.836; F 1.123 2.276 -4.197; F 0.651 3.946 -2.850; F -3.922 -0.856 -2.828; F -2.240 -1.423 -4.120; F -3.041 -2.860 -2.656; O -1.714 -0.312 1.642; O 0.256 1.759 1.610; O -0.107 2.054 -1.201; O -2.068 -0.014 -1.173; O -0.228 -2.039 1.537; O 2.076 0.391 1.454; O 1.621 0.704 -1.835; O -0.664 -1.714 -1.759; C -1.246 -1.441 1.984; C 1.425 1.371 1.917; C 0.915 1.750 -1.892; C -1.735 -1.047 -1.831; C -2.046 -2.196 3.077; C 2.154 2.203 3.003; C 1.340 2.792 -2.958; C -2.766 -1.549 -2.873"}}}, "run_times": ["r²SCAN single point on a molecule, to choose its spin, in VASP (30 atoms): 106 s on 16 vCPUs (Intel Xeon).", "rev-vdW-DF2 relaxation of a crystal and its cell in VASP (120 atoms): 1,547 s on 16 vCPUs (AMD EPYC).", "single points on a crystal, up to r²SCAN+rVV10, in VASP (120 atoms): 775 s on 16 vCPUs (AMD EPYC).", "single points on a crystal, up to PBE0, in VASP (120 atoms): 12,834 s on 32 vCPUs (AMD EPYC).", "rev-vdW-DF2 single point on a molecule in its crystal's shape, in VASP (30 atoms): 151 s on 16 vCPUs (Intel Xeon).", "a search of a molecule's shapes, with the learned potential OrbMol-v2 (30 atoms): 32 s on 8 vCPUs (Intel Xeon).", "rev-vdW-DF2 relaxation of a molecule in VASP, 2 runs (30 atoms): 1,818 to 2,164 s each on 16 vCPUs (AMD EPYC, Intel Xeon).", "single points on a molecule, up to r²SCAN+rVV10, in VASP (30 atoms): 676 s on 16 vCPUs (Intel Xeon).", "single points on a molecule, up to PBE0, in VASP (30 atoms): 823 s on 16 vCPUs (AMD EPYC)."]}